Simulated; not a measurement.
{"series": "Pd adatoms on metals' fcc (110) faces", "what_changes": "the substrate's metal", "about": "These values are gathered from the members' own records, and the series may have further members that aren't given here. A pair of members is compared in the methods that have both. The methods disagree on it if two put it in opposite orders, each by more than any stated margin, and it's otherwise too close to tell if one is within that margin. Signs are counted likewise. A percentage is null where the mean size is within the margin. Agreement between methods doesn't show that they're right.", "quantities": [{"quantity": "barrier for hopping, in the easiest direction, in eV", "methods_and_checks": ["Plane-wave PAW in the DFT code. Sites and paths were searched on a learned potential that was corrected to each member's first method, and were converged in every semilocal one, while any hybrid's values are single points. A barrier for hopping is the highest saddle on the lowest route that was found from the adatom's lowest site to a copy of it, less that site's energy. On flat faces, mostly of metals, r²SCAN+rVV10's barriers have a median error of 26% against 87 measurements, which misses our mark of 20%."], "members": [{"member": "Al(110)", "note": "Its own record lists a doubt, and the adatom is only metastable on the surface. A rearranged structure has an adsorption energy of -5.93 eV in r²SCAN+rVV10.", "r²SCAN+rVV10": 0.718, "PBEsol": 0.669, "RPBE": 0.64}, {"member": "Cu(110)", "r²SCAN+rVV10": 0.379, "PBEsol": 0.394, "RPBE": 0.334}, {"member": "Rh(110)", "note": "Its own record lists a doubt.", "PBEsol": 0.629, "r²SCAN+rVV10": 0.561, "RPBE": 0.506}, {"member": "Ag(110)", "note": "Its own record lists a doubt, and the adatom is only metastable on the surface. A rearranged structure has an adsorption energy of -4.12 eV in r²SCAN+rVV10.", "r²SCAN+rVV10": 0.405, "PBEsol": 0.434, "RPBE": 0.345}, {"member": "Ir(110)", "note": "Its own record lists a doubt.", "PBEsol": 0.752, "r²SCAN+rVV10": 0.668, "RPBE": 0.576}, {"member": "Pt(110)", "note": "Its own record lists a doubt.", "PBEsol": 0.787, "r²SCAN+rVV10": 0.741, "RPBE": 0.63}], "agreement": {"margin": 0.02, "all methods": {"on_each_member's_sign": {"agree": 6, "disagree": 0}, "on_each_pair's_order": {"agree": 12, "disagree": 1, "too_close_to_tell": 2}}, "PBEsol against r²SCAN+rVV10": {"on_each_member's_sign": {"agree": 6, "disagree": 0}, "on_each_pair's_order": {"agree": 14, "disagree": 1}, "mean_difference": 0.0322, "mean_absolute_difference_as_percent_of_the_mean_size": 8.4, "mean_absolute_difference_in_changes_between_members_as_percent_of_their_mean_size": 29.4}, "RPBE against r²SCAN+rVV10": {"on_each_member's_sign": {"agree": 6, "disagree": 0}, "on_each_pair's_order": {"agree": 13, "disagree": 0, "too_close_to_tell": 2}, "mean_difference": -0.0735, "mean_absolute_difference_as_percent_of_the_mean_size": 12.7, "mean_absolute_difference_in_changes_between_members_as_percent_of_their_mean_size": 16.1}}}, {"quantity": "barrier for hopping, in any other direction, in eV", "methods_and_checks": ["Plane-wave PAW in the DFT code. Sites and paths were searched on a learned potential that was corrected to each member's first method, and were converged in every semilocal one, while any hybrid's values are single points. A barrier for hopping is the highest saddle on the lowest route that was found from the adatom's lowest site to a copy of it, less that site's energy. On flat faces, mostly of metals, r²SCAN+rVV10's barriers have a median error of 26% against 87 measurements, which misses our mark of 20%."], "members": [{"member": "Al(110)", "note": "Its own record lists a doubt, and the adatom is only metastable on the surface. A rearranged structure has an adsorption energy of -5.93 eV in r²SCAN+rVV10.", "r²SCAN+rVV10": 1.708, "PBEsol": 1.511, "RPBE": 1.404}, {"member": "Cu(110)", "r²SCAN+rVV10": 1.656, "PBEsol": 1.697, "RPBE": 1.334}, {"member": "Rh(110)", "note": "Its own record lists a doubt.", "PBEsol": 1.436, "r²SCAN+rVV10": 1.376, "RPBE": 1.084}, {"member": "Ag(110)", "note": "Its own record lists a doubt, and the adatom is only metastable on the surface. A rearranged structure has an adsorption energy of -4.12 eV in r²SCAN+rVV10.", "r²SCAN+rVV10": 1.594, "PBEsol": 1.623, "RPBE": 1.207}, {"member": "Ir(110)", "note": "Its own record lists a doubt.", "PBEsol": 1.424, "r²SCAN+rVV10": 1.356, "RPBE": 1.073}, {"member": "Pt(110)", "note": "Its own record lists a doubt.", "PBEsol": 1.506, "r²SCAN+rVV10": 1.435, "RPBE": 1.112}], "agreement": {"margin": 0.02, "all methods": {"on_each_member's_sign": {"agree": 6, "disagree": 0}, "on_each_pair's_order": {"agree": 11, "disagree": 2, "too_close_to_tell": 2}}, "PBEsol against r²SCAN+rVV10": {"on_each_member's_sign": {"agree": 6, "disagree": 0}, "on_each_pair's_order": {"agree": 11, "disagree": 2, "too_close_to_tell": 2}, "mean_difference": 0.012, "mean_absolute_difference_as_percent_of_the_mean_size": 5.1, "mean_absolute_difference_in_changes_between_members_as_percent_of_their_mean_size": 53.5}, "RPBE against r²SCAN+rVV10": {"on_each_member's_sign": {"agree": 6, "disagree": 0}, "on_each_pair's_order": {"agree": 14, "disagree": 0, "too_close_to_tell": 1}, "mean_difference": -0.318, "mean_absolute_difference_as_percent_of_the_mean_size": 20.9, "mean_absolute_difference_in_changes_between_members_as_percent_of_their_mean_size": 22.9}}}, {"quantity": "barrier for exchange with a surface atom, in eV", "methods_and_checks": ["Plane-wave PAW in the DFT code. Sites and paths were searched on a learned potential that was corrected to each member's first method, and were converged in every semilocal one, while any hybrid's values are single points. In an exchange the adatom takes a surface atom's place, and that atom becomes the adatom. On flat faces, mostly of metals, r²SCAN+rVV10's barriers have a median error of 26% against 87 measurements, which misses our mark of 20%."], "members": [{"member": "Al(110)", "note": "Its own record lists a doubt, and the adatom is only metastable on the surface. A rearranged structure has an adsorption energy of -5.93 eV in r²SCAN+rVV10.", "r²SCAN+rVV10": 0.532, "PBEsol": 0.472, "RPBE": 0.497}, {"member": "Cu(110)", "r²SCAN+rVV10": 0.403, "PBEsol": 0.407, "RPBE": 0.36}, {"member": "Rh(110)", "note": "Its own record lists a doubt.", "PBEsol": 1.084, "r²SCAN+rVV10": 1.019, "RPBE": 0.967}, {"member": "Ag(110)", "note": "Its own record lists a doubt, and the adatom is only metastable on the surface. A rearranged structure has an adsorption energy of -4.12 eV in r²SCAN+rVV10.", "r²SCAN+rVV10": 0.322, "PBEsol": 0.366, "RPBE": 0.282}, {"member": "Ir(110)", "note": "Its own record lists a doubt.", "PBEsol": 1.44, "r²SCAN+rVV10": 1.36, "RPBE": 1.269}, {"member": "Pt(110)", "note": "Its own record lists a doubt.", "PBEsol": 0.966, "r²SCAN+rVV10": 0.871, "RPBE": 0.805}], "agreement": {"margin": 0.02, "all methods": {"on_each_member's_sign": {"agree": 6, "disagree": 0}, "on_each_pair's_order": {"agree": 15, "disagree": 0}}, "PBEsol against r²SCAN+rVV10": {"on_each_member's_sign": {"agree": 6, "disagree": 0}, "on_each_pair's_order": {"agree": 15, "disagree": 0}, "mean_difference": 0.038, "mean_absolute_difference_as_percent_of_the_mean_size": 7.7, "mean_absolute_difference_in_changes_between_members_as_percent_of_their_mean_size": 13.9}, "RPBE against r²SCAN+rVV10": {"on_each_member's_sign": {"agree": 6, "disagree": 0}, "on_each_pair's_order": {"agree": 15, "disagree": 0}, "mean_difference": -0.0545, "mean_absolute_difference_as_percent_of_the_mean_size": 7.3, "mean_absolute_difference_in_changes_between_members_as_percent_of_their_mean_size": 5.0}}}, {"quantity": "adsorption energy, in eV", "methods_and_checks": ["Plane-wave PAW in the DFT code. Sites and paths were searched on a learned potential that was corrected to each member's first method, and were converged in every semilocal one, while any hybrid's values are single points. An adsorption energy is from the clean slab and the free atom, and is negative where the atom binds. Against 26 measured adsorption energies of metal atoms, nearly all on metals, r²SCAN+rVV10's median error is 26% (0.53 eV; always guessing the measured median gives 15%), and it binds too strongly in 21. That misses our mark of 10%."], "members": [{"member": "Al(110)", "note": "Its own record lists a doubt, and the adatom is only metastable on the surface. A rearranged structure has an adsorption energy of -5.93 eV in r²SCAN+rVV10.", "r²SCAN+rVV10": -5.67, "PBEsol": -5.768, "RPBE": -4.577}, {"member": "Cu(110)", "r²SCAN+rVV10": -4.371, "PBEsol": -4.322, "RPBE": -3.181}, {"member": "Rh(110)", "note": "Its own record lists a doubt.", "PBEsol": -4.506, "r²SCAN+rVV10": -4.444, "RPBE": -3.268}, {"member": "Ag(110)", "note": "Its own record lists a doubt, and the adatom is only metastable on the surface. A rearranged structure has an adsorption energy of -4.12 eV in r²SCAN+rVV10.", "r²SCAN+rVV10": -3.897, "PBEsol": -3.833, "RPBE": -2.683}, {"member": "Ir(110)", "note": "Its own record lists a doubt.", "PBEsol": -4.883, "r²SCAN+rVV10": -4.849, "RPBE": -3.618}, {"member": "Pt(110)", "note": "Its own record lists a doubt.", "PBEsol": -4.523, "r²SCAN+rVV10": -4.496, "RPBE": -3.243}], "agreement": {"margin": 0.02, "all methods": {"on_each_member's_sign": {"agree": 6, "disagree": 0}, "on_each_pair's_order": {"agree": 14, "disagree": 1}}, "PBEsol against r²SCAN+rVV10": {"on_each_member's_sign": {"agree": 6, "disagree": 0}, "on_each_pair's_order": {"agree": 14, "disagree": 0, "too_close_to_tell": 1}, "mean_difference": -0.018, "mean_absolute_difference_as_percent_of_the_mean_size": 1.2, "mean_absolute_difference_in_changes_between_members_as_percent_of_their_mean_size": 11.1}, "RPBE against r²SCAN+rVV10": {"on_each_member's_sign": {"agree": 6, "disagree": 0}, "on_each_pair's_order": {"agree": 14, "disagree": 1}, "mean_difference": 1.19, "mean_absolute_difference_as_percent_of_the_mean_size": 25.8, "mean_absolute_difference_in_changes_between_members_as_percent_of_their_mean_size": 9.6}}}]}